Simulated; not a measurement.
{"material": "amorphous Be₀.₉Ti₀.₁O₁.₁ on monolayer WSe₂", "family": "amorphous insulators on monolayer channels", "design": {"channel": "WSe2", "host": "Be", "guest": "Ti", "share": 0.1, "nitrogen": 0}, "what": "one periodic stack of amorphous Be₀.₉Ti₀.₁O₁.₁ and monolayer WSe₂, with two interfaces", "formula": "Be72Ti8W12H8O92Se24", "method": "A stack is periodic, with one perfect trigonal prismatic sheet of 12 formula units between the two faces of a film of the insulator. The film was melted and quenched alone by the learned potential PET-MAD, with every mass set to 25 u, and four hydrogens on each face, which extra anions balance (two H₂O in an oxide). Restraints kept it within 21 Å, the anions apart, and each hydrogen on an anion near its face. That potential, with D3's dispersion, laid the sheet on the film and set the stack's height. Then r²SCAN+rVV10 relaxed its atoms for up to about eight steps at Γ, and r²SCAN at one other k-point lined up the sheet and the film's middle by the potentials at their atoms. The insulator's edges are medians over 6 cells of the glass alone, which PET-MAD quenched and r²SCAN relaxed. They are from PBE0 with 1/ε∞ of exact exchange, in one snapshot of PET-MAD's zero-point and 300 K vibrations. The sheet is cut from the 2H crystal, as r²SCAN+rVV10 relaxes that. Its edges are the free sheet's in HSE06, each moved as spin–orbit coupling moves r²SCAN's. The code is our DFT code, but for the crystal, the spin–orbit shifts and the glass's ε∞, which are VASP's.", "check_against_measurements": {"summary": "This method failed its check, against 20 barriers for holes by photoemission on MoS₂ and WS₂ of one or more layers. A change of insulator was 1.31 eV off (root mean square), where 0.5 was allowed and predicting no change gives 1.28. The values were 1.0 eV off, and the worst, one each of TiO₂ and ZnO, 2.5 eV. Three changes of channel on silica were 0.95 eV off, against 0.57. Six conduction edges by internal photoemission were from 0.4 eV too low to 1.4 eV too high. These figures are from before hydrogen was tethered to the anions in the melt. The channel's gap, which the barrier for electrons subtracts, is unchecked, as are the density, the permittivity and the bonds.", "properties": {}}, "caveats": ["The barriers rest on the dipoles of the film's faces, which the potential and the assumed amount of hydrogen set, and the standard errors leave that out. The potential feels no long-range field, and nothing keeps a film unpolarised. So a stack's barriers are for the film's middle, between faces whose own can differ by 2 eV. An insulator that is grown on a sheet may meet it quite differently, and its screening of the sheet's gap isn't included.", "A stack has a gap if r²SCAN gives it over 0.3 eV at its one k-point. The others are averaged in, and the mean is unsound if they are the majority.", "By our own rule, a cell is partly crystallised if its cations' strongest Bragg peak is over half a perfect crystal's. Glassy ones have 0.15 to 0.4 of it, and some lie between.", "The hybrid's gaps of these glasses can miss those of real films by about 2 eV either way. Silica's is 9.9 eV against a measured 8.9 (Afanas'ev and Stesmans, 2000).", "The quick quench leaves defects in some films, such as molecules of water, or silicon with under four anions."], "this_stack": {"electron_barrier_ev": 1.832, "hole_barrier_ev": 3.081, "r2scan_gap_at_one_k_point_ev": 2.226}, "mean_of_all_stacks": {"electron_barrier_ev": 1.904, "hole_barrier_ev": 3.011, "percent_with_a_gap": 100.0}, "partly_crystallised": false, "strongest_bragg_peak_of_the_cations": 0.202, "closest_pair_across_without_hydrogen": {"atoms": "Se–O", "angstrom": 2.76}, "hydrogens_on_no_anion": 0, "oxygens_with_two_or_more_hydrogens": 0, "quench_ps": 15.0, "structure_from_learned_potential": {"lattice_angstrom": [[11.424, 0.0, 0.0], [-5.712, 9.894, 0.0], [0.0, 0.0, 24.539]], "sites_fractional": [["W", 0.1803, 0.6789, 0.0652], ["Se", 0.8484, 0.3462, 0.9963], ["Se", 0.8479, 0.345, 0.1313], ["W", 0.3455, 0.011, 0.0634], ["Se", 0.0143, 0.6789, 0.997], ["Se", 0.0133, 0.6788, 0.133], ["W", 0.1798, 0.1786, 0.0644], ["Se", 0.8466, 0.845, 0.9971], ["Se", 0.8477, 0.8457, 0.1327], ["W", 0.3447, 0.5103, 0.0658], ["Se", 0.0132, 0.1779, 0.9965], ["Se", 0.0137, 0.1789, 0.1325], ["W", 0.5131, 0.8473, 0.0652], ["Se", 0.1812, 0.5128, 0.9971], ["Se", 0.179, 0.5116, 0.1334], ["W", 0.5126, 0.3461, 0.064], ["Se", 0.1786, 0.0114, 0.9961], ["Se", 0.1811, 0.0127, 0.132], ["W", 0.6812, 0.6796, 0.0655], ["Se", 0.3461, 0.346, 0.9966], ["Se", 0.3467, 0.344, 0.1327], ["W", 0.8472, 0.0121, 0.0647], ["Se", 0.5114, 0.6784, 0.9998], ["Se", 0.5135, 0.6796, 0.1326], ["W", 0.6815, 0.1796, 0.0639], ["Se", 0.3465, 0.8441, 0.9967], ["Se", 0.3467, 0.847, 0.1326], ["W", 0.8482, 0.5123, 0.0648], ["Se", 0.5138, 0.1794, 0.996], ["Se", 0.5133, 0.1794, 0.1299], ["W", 0.0138, 0.8454, 0.0647], ["Se", 0.6816, 0.5143, 0.9974], ["Se", 0.6795, 0.5108, 0.1324], ["W", 0.0149, 0.3457, 0.0643], ["Se", 0.6805, 0.0116, 0.9969], ["Se", 0.6804, 0.0141, 0.1322], ["O", 0.6239, 0.6788, 0.8857], ["Be", 0.5385, 0.4799, 0.5473], ["O", 0.206, 0.8953, 0.6733], ["Be", 0.8384, 0.6659, 0.2715], ["Be", 0.3495, 0.9685, 0.6501], ["O", 0.5962, 0.2904, 0.3206], ["O", 0.0036, 0.4284, 0.2883], ["Be", 0.1012, 0.9261, 0.2653], ["Be", 0.4382, 0.0249, 0.5516], ["O", 0.3644, 0.067, 0.338], ["Be", 0.4091, 0.7434, 0.3242], ["Be", 0.8793, 0.9222, 0.7763], ["Be", 0.0406, 0.3196, 0.2833], ["O", 0.7237, 0.2078, 0.6468], ["O", 0.9823, 0.373, 0.6231], ["O", 0.1865, 0.3572, 0.6685], ["O", 0.257, 0.1888, 0.5544], ["Be", 0.6897, 0.2442, 0.3558], ["O", 0.1045, 0.8895, 0.373], ["O", 0.1667, 0.329, 0.495], ["Ti", 0.2332, 0.0502, 0.4039], ["O", 0.833, 0.3835, 0.3763], ["O", 0.1341, 0.7226, 0.4574], ["Be", 0.5816, 0.6633, 0.2776], ["Be", 0.4727, 0.6564, 0.6255], ["O", 0.7086, 0.9905, 0.7022], ["Be", 0.0362, 0.3204, 0.6661], ["O", 0.5891, 0.419, 0.8688], ["Be", 0.5123, 0.073, 0.4526], ["Be", 0.8624, 0.1188, 0.5587], ["Be", 0.2747, 0.8536, 0.4719], ["O", 0.6961, 0.3879, 0.7696], ["Be", 0.5947, 0.3154, 0.5052], ["Be", 0.217, 0.2182, 0.2681], ["Be", 0.9119, 0.4826, 0.3163], ["Be", 0.6791, 0.8143, 0.8499], ["Be", 0.4429, 0.3628, 0.8583], ["Be", 0.8477, 0.8523, 0.2796], ["Be", 0.8818, 0.324, 0.4928], ["O", 0.8048, 0.2241, 0.5414], ["O", 0.7258, 0.7024, 0.275], ["O", 0.4568, 0.0786, 0.8494], ["O", 0.116, 0.0688, 0.2713], ["O", 0.4132, 0.8783, 0.33], ["O", 0.8429, 0.6643, 0.5301], ["Be", 0.1221, 0.5388, 0.3282], ["O", 0.2434, 0.9987, 0.7824], ["O", 0.9035, 0.0622, 0.7801], ["Ti", 0.0394, 0.7213, 0.3946], ["O", 0.0491, 0.6287, 0.3382], ["Be", 0.6186, 0.7572, 0.5609], ["Be", 0.8672, 0.7559, 0.6934], ["O", 0.3551, 0.8777, 0.5237], ["O", 0.3224, 0.4321, 0.3714], ["O", 0.4864, 0.0627, 0.25], ["Be", 0.7038, 0.4538, 0.824], ["O", 0.5977, 0.4383, 0.6762], ["O", 0.517, 0.7531, 0.5165], ["O", 0.636, 0.9203, 0.8605], ["Be", 0.2817, 0.3051, 0.5158], ["Be", 0.6486, 0.2435, 0.7508], ["O", 0.6997, 0.1471, 0.7783], ["Be", 0.8349, 0.9153, 0.3954], ["O", 0.179, 0.3368, 0.2595], ["O", 0.6493, 0.3952, 0.4487], ["O", 0.8643, 0.634, 0.4211], ["Be", 0.854, 0.9339, 0.5012], ["O", 0.1804, 0.0259, 0.472], ["Ti", 0.5696, 0.0007, 0.8196], ["Ti", 0.7976, 0.0581, 0.3161], ["O", 0.047, 0.9369, 0.5674], ["O", 0.5281, 0.7053, 0.3301], ["O", 0.72, 0.1596, 0.3056], ["Be", 0.6524, 0.1119, 0.525], ["Be", 0.5461, 0.921, 0.6172], ["O", 0.9333, 0.0881, 0.5109], ["Be", 0.5775, 0.1315, 0.6629], ["O", 0.1298, 0.1302, 0.7146], ["O", 0.5295, 0.1908, 0.7084], ["O", 0.5376, 0.1606, 0.5072], ["O", 0.5961, 0.1175, 0.3953], ["O", 0.2178, 0.889, 0.2607], ["Ti", 0.8926, 0.8025, 0.5885], ["Be", 0.2103, 0.4837, 0.4974], ["O", 0.6041, 0.0005, 0.4743], ["Be", 0.096, 0.7575, 0.6447], ["O", 0.6868, 0.2966, 0.2192], ["O", 0.388, 0.0704, 0.6027], ["Be", 0.1515, 0.0482, 0.5307], ["O", 0.3623, 0.9694, 0.4296], ["O", 0.8082, 0.5257, 0.2916], ["Ti", 0.5161, 0.4302, 0.4262], ["Be", 0.5554, 0.9303, 0.7141], ["Be", 0.6659, 0.0382, 0.4183], ["Be", 0.4657, 0.6507, 0.4698], ["Be", 0.2572, 0.3059, 0.8201], ["O", 0.4827, 0.9614, 0.6656], ["O", 0.9336, 0.2143, 0.7073], ["O", 0.1384, 0.5454, 0.5292], ["O", 0.851, 0.4641, 0.5914], ["O", 0.7481, 0.9896, 0.3883], ["O", 0.1212, 0.6527, 0.6183], ["O", 0.4323, 0.4117, 0.4993], ["O", 0.895, 0.9375, 0.3368], ["O", 0.9296, 0.2649, 0.4475], ["O", 0.9093, 0.4673, 0.4768], ["O", 0.5849, 0.8132, 0.6213], ["Be", 0.8417, 0.7162, 0.4691], ["Be", 0.9594, 0.3703, 0.4021], ["Be", 0.0387, 0.0759, 0.3263], ["O", 0.8103, 0.8263, 0.6548], ["O", 0.3505, 0.2448, 0.656], ["O", 0.78, 0.6363, 0.7335], ["O", 0.562, 0.5928, 0.5888], ["O", 0.3603, 0.4398, 0.8513], ["Be", 0.0266, 0.17, 0.7461], ["Be", 0.2121, 0.6182, 0.583], ["Be", 0.5505, 0.5312, 0.6514], ["O", 0.9733, 0.1827, 0.315], ["Be", 0.7451, 0.9149, 0.6469], ["O", 0.5661, 0.001, 0.5676], ["O", 0.7722, 0.8437, 0.5492], ["Be", 0.3028, 0.4979, 0.6556], ["O", 0.3204, 0.5979, 0.6091], ["O", 0.9687, 0.8706, 0.7451], ["Be", 0.0574, 0.5837, 0.4905], ["Be", 0.8109, 0.4701, 0.43], ["O", 0.5968, 0.5096, 0.3563], ["O", 0.7806, 0.9495, 0.2539], ["Be", 0.2872, 0.2808, 0.3637], ["Be", 0.8256, 0.3159, 0.604], ["Be", 0.3322, 0.1696, 0.6016], ["O", 0.1493, 0.1445, 0.3744], ["O", 0.9516, 0.7297, 0.6473], ["O", 0.4836, 0.885, 0.7685], ["O", 0.35, 0.2874, 0.301], ["O", 0.8509, 0.8537, 0.4492], ["Be", 0.9934, 0.5112, 0.611], ["Be", 0.7001, 0.4879, 0.7229], ["O", 0.4486, 0.5618, 0.6778], ["O", 0.3311, 0.227, 0.8355], ["Be", 0.2264, 0.2495, 0.6774], ["Be", 0.5734, 0.632, 0.371], ["Be", 0.0192, 0.221, 0.479], ["Be", 0.3392, 0.1004, 0.8219], ["Ti", 0.1427, 0.9753, 0.7257], ["Be", 0.6769, 0.5771, 0.8772], ["Ti", 0.3327, 0.476, 0.293], ["O", 0.395, 0.2566, 0.3996], ["Be", 0.8042, 0.1316, 0.6621], ["O", 0.5608, 0.6209, 0.4332], ["Be", 0.7808, 0.5176, 0.5567], ["Be", 0.6676, 0.4494, 0.3199], ["Be", 0.434, 0.995, 0.3707], ["O", 0.3152, 0.5751, 0.4547], ["Be", 0.8089, 0.1016, 0.7484], ["O", 0.8295, 0.058, 0.6145], ["Be", 0.5005, 0.8808, 0.5166], ["Be", 0.4905, 0.2905, 0.6816], ["O", 0.626, 0.4146, 0.5516], ["Be", 0.801, 0.6936, 0.7911], ["O", 0.2779, 0.6053, 0.3075], ["Be", 0.6217, 0.1998, 0.2673], ["O", 0.1069, 0.4618, 0.3858], ["O", 0.1344, 0.2897, 0.7896], ["O", 0.4644, 0.551, 0.2455], ["Be", 0.3641, 0.9647, 0.2903], ["O", 0.7952, 0.6043, 0.8398], ["Be", 0.4371, 0.2247, 0.3306], ["O", 0.7659, 0.8052, 0.8059], ["Be", 0.246, 0.4889, 0.4043], ["O", 0.9574, 0.8096, 0.26], ["H", 0.1729, 0.7926, 0.2661], ["H", 0.4557, 0.0774, 0.2156], ["H", 0.749, 0.3863, 0.2321], ["H", 0.7454, 0.9522, 0.2185], ["H", 0.4925, 0.1336, 0.8818], ["H", 0.3949, 0.5335, 0.8438], ["H", 0.0925, 0.3358, 0.8058], ["H", 0.5708, 0.6716, 0.9176]]}, "structure_after_r2scan": {"lattice_angstrom": [[11.424, 0.0, 0.0], [-5.712, 9.894, 0.0], [0.0, 0.0, 24.539]], "sites_fractional": [["W", 0.1929, 0.704, 0.0613], ["Se", 0.8601, 0.3717, 0.9924], ["Se", 0.8613, 0.3715, 0.1288], ["W", 0.3575, 0.0365, 0.0602], ["Se", 0.0266, 0.7047, 0.9931], ["Se", 0.026, 0.7041, 0.1293], ["W", 0.1927, 0.2038, 0.0612], ["Se", 0.8581, 0.8705, 0.9933], ["Se", 0.8604, 0.8717, 0.1298], ["W", 0.3574, 0.536, 0.0629], ["Se", 0.0257, 0.2036, 0.9931], ["Se", 0.026, 0.2048, 0.1291], ["W", 0.5259, 0.874, 0.0622], ["Se", 0.1942, 0.5381, 0.9932], ["Se", 0.1908, 0.537, 0.1303], ["W", 0.5256, 0.3716, 0.0612], ["Se", 0.1911, 0.0371, 0.9925], ["Se", 0.1928, 0.0374, 0.1292], ["W", 0.6936, 0.7051, 0.0624], ["Se", 0.3591, 0.3716, 0.9937], ["Se", 0.3589, 0.3691, 0.1302], ["W", 0.8588, 0.0374, 0.0613], ["Se", 0.5236, 0.7051, 0.997], ["Se", 0.526, 0.7061, 0.1303], ["W", 0.6942, 0.206, 0.061], ["Se", 0.3593, 0.8704, 0.9929], ["Se", 0.3579, 0.8715, 0.1295], ["W", 0.86, 0.5375, 0.0611], ["Se", 0.526, 0.2047, 0.9928], ["Se", 0.525, 0.2038, 0.1276], ["W", 0.0256, 0.8711, 0.0612], ["Se", 0.6933, 0.5397, 0.9938], ["Se", 0.693, 0.5368, 0.1299], ["W", 0.0267, 0.3719, 0.0606], ["Se", 0.6926, 0.0382, 0.9933], ["Se", 0.6934, 0.0404, 0.1298], ["O", 0.6093, 0.6646, 0.884], ["Be", 0.5369, 0.4741, 0.5474], ["O", 0.2032, 0.8935, 0.6729], ["Be", 0.8396, 0.6629, 0.2712], ["Be", 0.3477, 0.9657, 0.651], ["O", 0.5971, 0.2878, 0.3202], ["O", 0.0043, 0.4258, 0.289], ["Be", 0.1019, 0.9234, 0.265], ["Be", 0.4371, 0.0227, 0.5521], ["O", 0.3641, 0.0626, 0.3374], ["Be", 0.4108, 0.7401, 0.3242], ["Be", 0.8735, 0.9136, 0.7774], ["Be", 0.0398, 0.3159, 0.284], ["O", 0.7206, 0.2019, 0.6481], ["O", 0.9801, 0.3716, 0.6267], ["O", 0.1835, 0.354, 0.672], ["O", 0.2537, 0.1837, 0.5555], ["Be", 0.6893, 0.2407, 0.3557], ["O", 0.1052, 0.8861, 0.3725], ["O", 0.1653, 0.3244, 0.4951], ["Ti", 0.2332, 0.046, 0.4036], ["O", 0.8327, 0.3792, 0.3769], ["O", 0.1305, 0.7194, 0.4588], ["Be", 0.5827, 0.6615, 0.2769], ["Be", 0.4692, 0.6502, 0.6259], ["O", 0.7032, 0.983, 0.7032], ["Be", 0.0326, 0.3162, 0.6692], ["O", 0.5769, 0.4048, 0.8709], ["Be", 0.5108, 0.0677, 0.4525], ["Be", 0.8612, 0.1141, 0.5604], ["Be", 0.2724, 0.8499, 0.4722], ["O", 0.6877, 0.3781, 0.7716], ["Be", 0.5907, 0.3105, 0.5044], ["Be", 0.2165, 0.2145, 0.2685], ["Be", 0.9131, 0.4801, 0.3175], ["Be", 0.6699, 0.8017, 0.8497], ["Be", 0.43, 0.3493, 0.8618], ["Be", 0.8481, 0.8487, 0.2788], ["Be", 0.8803, 0.3208, 0.4943], ["O", 0.8038, 0.2199, 0.543], ["O", 0.7259, 0.6985, 0.2737], ["O", 0.45, 0.0716, 0.8502], ["O", 0.1154, 0.0653, 0.2717], ["O", 0.4158, 0.8761, 0.3285], ["O", 0.8381, 0.6582, 0.5306], ["Be", 0.1229, 0.5337, 0.3296], ["O", 0.2366, 0.9892, 0.7835], ["O", 0.8963, 0.053, 0.7817], ["Ti", 0.037, 0.7178, 0.3955], ["O", 0.0509, 0.6239, 0.3409], ["Be", 0.6167, 0.7537, 0.5614], ["Be", 0.8638, 0.7495, 0.6947], ["O", 0.3542, 0.8759, 0.5239], ["O", 0.326, 0.4276, 0.3727], ["O", 0.488, 0.0644, 0.2487], ["Be", 0.6926, 0.4407, 0.8267], ["O", 0.5938, 0.4314, 0.6778], ["O", 0.5161, 0.7497, 0.5165], ["O", 0.6279, 0.9088, 0.8603], ["Be", 0.2799, 0.2997, 0.5159], ["Be", 0.6403, 0.2333, 0.7529], ["O", 0.6913, 0.1365, 0.7796], ["Be", 0.8359, 0.9128, 0.3957], ["O", 0.1783, 0.3331, 0.2606], ["O", 0.6459, 0.3909, 0.4481], ["O", 0.8615, 0.6293, 0.4216], ["Be", 0.8539, 0.9299, 0.502], ["O", 0.1824, 0.0228, 0.4724], ["Ti", 0.5607, 0.9905, 0.8209], ["Ti", 0.7964, 0.0541, 0.3158], ["O", 0.0441, 0.9283, 0.5669], ["O", 0.5312, 0.704, 0.3299], ["O", 0.7202, 0.1563, 0.3054], ["Be", 0.6517, 0.1085, 0.5257], ["Be", 0.5432, 0.9158, 0.6176], ["O", 0.932, 0.0841, 0.5123], ["Be", 0.5739, 0.1264, 0.6632], ["O", 0.1254, 0.126, 0.7179], ["O", 0.5231, 0.182, 0.7094], ["O", 0.5358, 0.1561, 0.5071], ["O", 0.5957, 0.1139, 0.3954], ["O", 0.2205, 0.8897, 0.2584], ["Ti", 0.8888, 0.7953, 0.5894], ["Be", 0.2092, 0.4796, 0.4971], ["O", 0.6045, 0.9977, 0.4747], ["Be", 0.0944, 0.7555, 0.6447], ["O", 0.694, 0.298, 0.2187], ["O", 0.3892, 0.0698, 0.6038], ["Be", 0.1503, 0.0422, 0.5312], ["O", 0.3614, 0.9634, 0.429], ["O", 0.8108, 0.5243, 0.2929], ["Ti", 0.5129, 0.4267, 0.425], ["Be", 0.5496, 0.9229, 0.7149], ["Be", 0.6678, 0.0367, 0.4188], ["Be", 0.4652, 0.6476, 0.4696], ["Be", 0.244, 0.2942, 0.8248], ["O", 0.4787, 0.9549, 0.6659], ["O", 0.9284, 0.208, 0.7094], ["O", 0.1364, 0.5401, 0.5292], ["O", 0.8478, 0.4599, 0.5932], ["O", 0.75, 0.9881, 0.3887], ["O", 0.1186, 0.6497, 0.6186], ["O", 0.4307, 0.4055, 0.4992], ["O", 0.8948, 0.9321, 0.337], ["O", 0.9263, 0.2605, 0.4487], ["O", 0.9052, 0.4635, 0.4786], ["O", 0.5812, 0.8072, 0.6212], ["Be", 0.8385, 0.7111, 0.4694], ["Be", 0.958, 0.3629, 0.4019], ["Be", 0.0378, 0.0713, 0.3265], ["O", 0.8036, 0.8166, 0.6554], ["O", 0.3444, 0.2378, 0.6584], ["O", 0.7785, 0.6285, 0.7352], ["O", 0.5594, 0.5863, 0.5892], ["O", 0.3478, 0.4266, 0.8557], ["Be", 0.0201, 0.1639, 0.7492], ["Be", 0.2072, 0.6104, 0.5838], ["Be", 0.5495, 0.5263, 0.6523], ["O", 0.9722, 0.1785, 0.3156], ["Be", 0.7424, 0.9087, 0.6478], ["O", 0.5647, 0.9972, 0.5682], ["O", 0.7704, 0.8399, 0.5499], ["Be", 0.3003, 0.4933, 0.6574], ["O", 0.3163, 0.5915, 0.6105], ["O", 0.9639, 0.8661, 0.7447], ["Be", 0.0542, 0.5801, 0.4916], ["Be", 0.8085, 0.4658, 0.4307], ["O", 0.5974, 0.5073, 0.3559], ["O", 0.7827, 0.9468, 0.2535], ["Be", 0.2875, 0.2758, 0.364], ["Be", 0.8235, 0.312, 0.6062], ["Be", 0.3288, 0.1658, 0.6032], ["O", 0.1488, 0.1408, 0.3745], ["O", 0.9493, 0.7251, 0.6483], ["O", 0.4755, 0.8768, 0.7688], ["O", 0.3504, 0.2835, 0.3012], ["O", 0.8521, 0.851, 0.4498], ["Be", 0.9892, 0.5085, 0.6143], ["Be", 0.6959, 0.4798, 0.7249], ["O", 0.4475, 0.5575, 0.6784], ["O", 0.3175, 0.2139, 0.8385], ["Be", 0.222, 0.2451, 0.6809], ["Be", 0.5754, 0.6306, 0.371], ["Be", 0.017, 0.2162, 0.4795], ["Be", 0.3298, 0.09, 0.8243], ["Ti", 0.1383, 0.9706, 0.7265], ["Be", 0.6642, 0.5633, 0.8797], ["Ti", 0.3339, 0.4708, 0.2932], ["O", 0.3943, 0.2507, 0.3997], ["Be", 0.8006, 0.1255, 0.6639], ["O", 0.5607, 0.6178, 0.4333], ["Be", 0.7786, 0.5113, 0.5566], ["Be", 0.6684, 0.4469, 0.3194], ["Be", 0.4338, 0.9903, 0.37], ["O", 0.3147, 0.5709, 0.4546], ["Be", 0.8018, 0.0926, 0.7505], ["O", 0.8284, 0.0533, 0.6164], ["Be", 0.4992, 0.8772, 0.5167], ["Be", 0.4854, 0.2837, 0.6837], ["O", 0.624, 0.4081, 0.5516], ["Be", 0.7909, 0.6807, 0.7934], ["O", 0.2791, 0.5999, 0.3099], ["Be", 0.6248, 0.2, 0.2657], ["O", 0.106, 0.4525, 0.3863], ["O", 0.1254, 0.283, 0.7927], ["O", 0.4636, 0.5485, 0.2454], ["Be", 0.3659, 0.963, 0.2886], ["O", 0.7824, 0.5913, 0.8419], ["Be", 0.4379, 0.22, 0.3295], ["O", 0.7608, 0.7958, 0.8068], ["Be", 0.2468, 0.4839, 0.4041], ["O", 0.9586, 0.8063, 0.2597], ["H", 0.1782, 0.7925, 0.2583], ["H", 0.4569, 0.0772, 0.214], ["H", 0.761, 0.3861, 0.2316], ["H", 0.7526, 0.9524, 0.2175], ["H", 0.4871, 0.127, 0.8825], ["H", 0.3834, 0.5206, 0.8481], ["H", 0.0953, 0.3443, 0.8037], ["H", 0.5544, 0.6598, 0.915]]}, "definitions": "The barrier for holes is the channel's valence edge less the insulator's, and that for electrons is the insulator's conduction edge less the channel's. By our own rule, the glass's valence edge passes over one filled level for every 20 anions, which in oxides usually puts it 0.2 to 0.7 eV under the highest, and with nitrogen can put it further. Its conduction edge passes over up to as many empty levels that are spread over fewer than ten atoms.", "run_times": ["r²SCAN and HSE06 on the channel in our DFT code, 2 runs (3 to 12 atoms): 24 to 45 s each on 16 vCPUs (AMD EPYC, Intel Xeon).", "melt, quench and vibrations of the glass with PET-MAD, 6 runs (143 atoms): 4,485 to 5,767 s each on 4 vCPUs (AMD EPYC).", "r²SCAN relaxation of the glass in our DFT code, 6 runs (143 atoms): 129 to 551 s each on 16 vCPUs (AMD EPYC, Intel Xeon).", "levels of the glass in our DFT code, once with HSE06 and twice with dielectric-dependent PBE0, 6 runs (143 atoms): 207 to 788 s each on 16 vCPUs (AMD EPYC, Intel Xeon).", "melt and quench of the film with PET-MAD, 16 runs (180 atoms): 1,360 to 6,644 s each on 4 vCPUs (AMD EPYC, Intel Xeon).", "relaxation of the sheet on the film with PET-MAD and D3, 16 runs (216 atoms): 603 to 1,295 s each on 4 vCPUs (AMD EPYC).", "r²SCAN+rVV10 relaxation of the stack in our DFT code, 16 runs (216 atoms): 62 to 134 s each on 16 vCPUs (AMD EPYC, Intel Xeon)."]}